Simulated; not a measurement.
{"formula": "ScFe4As12", "space_group": "Im-3", "property": "magnetic ground state among collinear orders", "method": {"name": "r²SCAN", "program": "dft", "known_error": "On metals of V to Ni other than oxides and halides in our tests, it told rightly whether a magnet has a net moment or is an antiferromagnet in 82 of 96, made strong magnets' net moments 14% too large on average, and gave moments to 13 of 22 that have no magnetic order. Its competing phases and elements may have used any of our builds. Put on one zero, their energies agreed within 0.13 meV per atom in nine of ten, but about one magnetic run in fifty ended in another state."}, "notes": ["The moments are spins alone, and a site's is that within a sphere whose radius is about 0.4 of its atom's shortest bond.", "r²SCAN puts the magnetic metals Cr, Fe and Co too low in energy beside many of their compounds, so one that has been made can seem unstable, most of all where that element is among its competing phases.", "Plain r²SCAN's moments in the antiferromagnetic metals that we tested were about right where the measured ones are large, but 1 to 2 μB too high where those are about 2 μB or less. Plain r²SCAN also gives moments, small or large, to many metals that have no magnetic order."], "caution": "Some of these results are doubtful; see the notes after them.", "structure": {"cell": {"a": 8.265}, "sites": [["Sc", "2a", 0, 0, 0], ["Fe", "8c", 0.25, 0.25, 0.25], ["As", "24g", 0, 0.1524, 0.34]], "relaxed_in": "r²SCAN", "starting_structure": "a calculated one from the Alexandria database"}, "values": {"magnetic_order": "antiferromagnetic", "kind_of_order_is_decided_in_this_method": false, "net_moment_μB_per_formula_unit": 0.0, "site_moments_μB": {"Fe": [0.73, -0.73]}, "list_of_orders": [{"order": "Fe opposed to Sc (spins opposed in all of the Fe–Sc pairs at 3.57 Å and none of the Fe–Fe pairs at 4.13 Å) (0.3 μB on Sc and 0.5 μB on Fe)", "energy_meV_per_magnetic_atom": 0}, {"order": "the ground state's order (spins opposed in all of the Fe–Fe pairs at 4.13 Å)", "energy_meV_per_magnetic_atom": 0.7}, {"order": "spins opposed in 1/3 of the Fe–Fe pairs at 4.13 Å", "energy_meV_per_magnetic_atom": 5.6}]}, "ground_state": {"method": "r²SCAN", "program": "dft", "energy_above_hull_meV_per_atom": 65}, "notes_on_the_results": {"notes": ["By their coarse meshes of k-points, the list's energies can be several meV off.", "The magnetic order is undecided, since the lowest states are too close to rank with confidence. One of them has a net moment of 1.0 μB per formula unit, and the values are for another. Spins are opposed in all of the Fe–Fe pairs at 4.13 Å and in none at 5.84 Å. The spins form alternating (111) layers, 2.4 Å apart.", "This is the lowest state found from 14 collinear starts. The list's distances and energies, per Fe, are from rougher runs with fewer k-points, on the structure relaxed from parallel spins. With the two compared states relaxed and with the full k-points, this state lies 1.0 meV per Fe below the state that parallel spins led to. The order that is lowest in the list ends 1.0 meV per Fe above this one. Some spins of a parallel start turned over by themselves, so there is no relaxed parallel state to compare with. The list leaves out further states, from +11.9 up."]}}